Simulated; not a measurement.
{"formula": "BaGaAsO", "space_group": "P6_3mc", "property": "electric field gradients and quadrupole couplings", "method": {"name": "r²SCAN", "program": "dft", "known_error": "In our tests on 74 crystals, 83 quadrupole couplings of various elements lay typically 10% from the measured ones, and within 25% four times in five, though small ones can be far off."}, "notes": ["The gradients are for atoms at rest. Vzz is the tensor's principal value of largest size. A coupling is the size of eQVzz/h, for the isotope's tabulated quadrupole moment Q (Stone, IAEA, INDC(NDS)-0833, 2021).", "The remaining notes are on the crystal's structure and ground state.", "The gap in r²SCAN is typically 20 to 30% too narrow, by our tests."], "values": {"sites": {"Ba": {"Vzz_1e21_V_per_m2": 8.55, "asymmetry": 0.0, "isotope": "137Ba", "quadrupole_coupling_size_MHz": 48.8, "highest_NQR_line_MHz": 24.4}, "Ga": {"Vzz_1e21_V_per_m2": -5.07, "asymmetry": 0.0, "isotope": "69Ga", "quadrupole_coupling_size_MHz": 20.9, "highest_NQR_line_MHz": 10.5}, "As": {"Vzz_1e21_V_per_m2": -16.3, "asymmetry": 0.0, "Vzz_axis": "along c", "isotope": "75As", "quadrupole_coupling_size_MHz": 123, "highest_NQR_line_MHz": 61.3}, "O": {"Vzz_1e21_V_per_m2": 6.4, "asymmetry": 0.0, "isotope": "17O", "quadrupole_coupling_size_MHz": 3.96, "highest_NQR_line_MHz": 1.19}}}, "structure": {"cell": {"a": 4.153, "c": 12.34}, "sites": [["Ba", "2b", "1/3", "2/3", 0], ["Ga", "2a", 0, 0, 0.222], ["As", "2b", "1/3", "2/3", 0.2901], ["O", "2a", 0, 0, 0.0718]], "relaxed_in": "r²SCAN", "starting_structure": "a guess, made by putting other elements into another crystal's structure, and relaxing or resizing it with learned potentials"}, "ground_state": {"method": "r²SCAN", "program": "dft", "energy_above_hull_meV_per_atom": 0, "magnetic_order": "none"}, "notes_on_the_results": {"notes": ["By Löwdin's projections, As's p orbital along the axis of Vzz holds 1.45 electrons, and the two across it 1.18 each on average. These counts move charge from anions to cations, so they compare only between sites with like neighbours, and to about 0.03 electron. In our tests such counts followed large changes of a gradient, but not always those of about 10%."]}, "run_times": {"this_property": ["r²SCAN single point with electric field gradients (8 atoms, 243 k-points): 9 s on 4 vCPUs (AMD EPYC).", "r²SCAN single point (8 atoms, 243 k-points): 12 s on 4 vCPUs (AMD EPYC).", "Together these used 84 vCPU-seconds."]}}